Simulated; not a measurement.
{"material": "MoSe₂ on WSe₂, antiparallel, in a vertical field", "series": ["MoSe₂ on WSe₂, antiparallel: the vertical field changes"], "method": "Plane-wave PAW DFT in VASP, for free-standing layers, in r²SCAN+rVV10, rev-vdW-DF2 and LDA at 380 eV and 12×12 k-points. Each method's structures were relaxed with no field or carriers, and their atoms are held, so only the electrons respond. A uniform field is applied across the layers, with a dipole correction. The stated field is the one in the vacuum, which is D/ε₀, and is positive upward. HSE06 gives single points on the r²SCAN+rVV10 structures, at 350 eV and 9×9 k-points. Levels are generalised Kohn–Sham ones, on the mesh and the lines of symmetry, or for HSE06 on its mesh and at the main method's edges and valleys. There is no spin or spin–orbit coupling. Each layer's type of structure is assumed, and it may never have been made in that form. The layers are strained to one lattice, with no moiré. The FFT grids are set by hand, so that compared runs share them, and VASP warns wherever one is under its accurate size.", "definitions": "A stacking's letters are its planes' sites from the bottom, with capitals for the anions and a space between layers. Two layers are parallel if the sites run the same way from the first plane of each to its second. In the eclipsed stacking the facing anions lie over each other, and the hollow ones are a third and two thirds of the cell's long diagonal from it. The bridge lies midway between the hollows. The potential's step is the electrostatic potential in the vacuum above less that below, and so is positive where the dipole points up. Here the applied field's own drop is taken out, so the step has the layers' own dipole and the induced one. The screened thickness is the step's slope against the field, which for a uniform slab is its thickness times 1 − 1/ε. A gap is null where it wasn't calculated, or where the vacuum's own levels come near the conduction edge. Each list runs over the stated points.", "known_errors": ["The response to a field wasn't checked against measurements. With no field, r²SCAN+rVV10's steps are 10% off measured ones in bilayers and 20% in thicker stacks, for BN and dichalcogenides. It puts MoS₂'s above those of WS₂, MoSe₂ and WSe₂, where the one study of all four puts it lowest.", "With the atoms held, the lattice's own response is missing.", "Band edges and gaps weren't checked against measurements. These methods' gaps, HSE06's included, are usually under a free layer's quasiparticle gap."], "fields_V_per_nm": [-2, -1, -0.4, 0, 0.4, 1, 2], "first hollow (AbA BaB)": {"potential's_step_mV": {"r²SCAN+rVV10": [-2254.3, -1144.4, -478.5, -34.7, 409.0, 1074.5, 2183.8], "LDA": [-2293.3, -1168.9, -494.2, -44.8, 404.8, 1079.1, 2203.0], "HSE06": [-2231.3, null, null, -27.6, null, null, 2175.7]}, "screened_thickness_A": {"r²SCAN+rVV10": 11.1, "LDA": 11.24, "HSE06": 11.02}, "gap_eV": {"r²SCAN+rVV10": [1.177, 1.248, 1.288, 1.314, 1.338, 1.372, 1.424], "LDA": [1.11, 1.136, 1.149, 1.156, 1.163, 1.17, 1.176], "HSE06": [1.492, null, null, 1.694, null, null, 1.814]}}, "second hollow (AbA CbC)": {"potential's_step_mV": {"r²SCAN+rVV10": [-2254.7, -1143.7, -477.2, -33.2, 410.9, 1076.9, 2187.1], "LDA": [-2296.2, -1168.7, -492.2, -41.5, 409.2, 1085.3, 2212.3], "HSE06": [-2230.6, null, null, -25.9, null, null, 2178.4]}, "screened_thickness_A": {"r²SCAN+rVV10": 11.1, "LDA": 11.27, "HSE06": 11.02}, "gap_eV": {"r²SCAN+rVV10": [1.155, 1.265, 1.319, 1.347, 1.374, 1.411, 1.466], "LDA": [1.194, 1.264, 1.293, 1.303, 1.312, 1.322, 1.329], "HSE06": [1.464, null, null, 1.697, null, null, 1.862]}}, "energies_meV_per_cell": {"the second hollow (AbA CbC) over the first hollow (AbA BaB)": {"r²SCAN+rVV10": [21.45, 21.45, 21.45, 21.45, 21.44, 21.44, 21.42], "LDA": [36.03, 36.04, 36.03, 36.03, 36.02, 36.0, 35.96]}, "the bridge over the first hollow (AbA BaB)": {"r²SCAN+rVV10": [23.12, 23.11, 23.1, 23.1, 23.09, 23.07, 23.03], "LDA": [32.88, 32.88, 32.87, 32.86, 32.84, 32.81, 32.74]}}, "r²SCAN+rVV10_structure_of_the_first_hollow": {"cell_A": [[2.8602, -1.6514, 0.0], [2.8602, 1.6514, 0.0], [0.0, 0.0, 24.0]], "fractional_positions": {"Se": "0.0000 0.0000 0.2933; 0.0000 0.0000 0.4323; 0.3333 0.3333 0.5682; 0.3333 0.3333 0.7066", "W": "0.3333 0.3333 0.3628", "Mo": "0.0000 0.0000 0.6375"}}, "run_times": ["r²SCAN+rVV10 relaxation in VASP, 8 runs (3 to 6 atoms): 43 to 692 s each on 8 vCPUs (AMD EPYC).", "r²SCAN+rVV10 relaxation in VASP, 5 runs (3 to 6 atoms): 89 to 222 s each on 16 vCPUs (AMD EPYC, Intel Xeon).", "r²SCAN+rVV10 single point and bands in a field in VASP, 12 runs (6 atoms): 92 to 230 s each on 16 vCPUs (AMD EPYC, Intel Xeon).", "r²SCAN+rVV10 single point and bands in VASP, 2 runs (6 atoms): 161 to 169 s each on 16 vCPUs (AMD EPYC).", "r²SCAN+rVV10 single point and bands in a field in VASP, 6 runs (6 atoms): 88 to 169 s each on 32 vCPUs (AMD EPYC, Intel Xeon).", "r²SCAN+rVV10 single point and bands in VASP (6 atoms): 142 s on 32 vCPUs (AMD EPYC).", "rev-vdW-DF2 relaxation in VASP, 11 runs (3 to 6 atoms): 31 to 251 s each on 8 vCPUs (AMD EPYC, Intel Xeon).", "rev-vdW-DF2 single point and bands in a field in VASP, 12 runs (6 atoms): 84 to 146 s each on 8 vCPUs (AMD EPYC, Intel Xeon).", "rev-vdW-DF2 single point and bands in VASP, 2 runs (6 atoms): 101 to 133 s each on 8 vCPUs (AMD EPYC).", "rev-vdW-DF2 single point and bands in a field in VASP, 6 runs (6 atoms): 67 to 155 s each on 16 vCPUs (AMD EPYC, Intel Xeon).", "rev-vdW-DF2 single point and bands in VASP (6 atoms): 131 s on 16 vCPUs (AMD EPYC).", "LDA relaxation in VASP, 11 runs (3 to 6 atoms): 19 to 292 s each on 8 vCPUs (AMD EPYC, Intel Xeon).", "LDA single point and bands in a field in VASP, 12 runs (6 atoms): 54 to 133 s each on 8 vCPUs (AMD EPYC, Intel Xeon).", "LDA single point and bands in VASP, 2 runs (6 atoms): 91 to 103 s each on 8 vCPUs (AMD EPYC, Intel Xeon).", "LDA single point and bands in a field in VASP, 6 runs (6 atoms): 53 to 86 s each on 16 vCPUs (AMD EPYC).", "LDA single point and bands in VASP (6 atoms): 113 s on 16 vCPUs (AMD EPYC).", "HSE06-D3(BJ) single point in VASP, 6 runs (6 atoms): 818 to 1,948 s each on 32 vCPUs (AMD EPYC)."]}